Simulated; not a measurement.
{"formula": "HgInAsSe", "space_group": "R3m", "property": "point defect", "of": {"defect": "La on Hg's site"}, "method": {"name": "r²SCAN+rVV10 supercell at one k-point, searched from several starting structures in PBEsol, corrected for its size, and set against HSE06's band edges", "program": "VASP 6.6.1, with our DFT code for the band edges and the permittivity, and pydefect 0.10.1 for the correction", "known_error": "Twenty donors' levels were 0.15 eV from measured ones on average, but the seven deeper than 0.1 eV were 0.4 off and the worst 1.4; formation energies were 0.5 eV off for Schottky and Frenkel pairs, nearly all in halides, and a like calculation of neutral oxygen vacancies was 0.8 eV off; those tests had no host whose gap r²SCAN closes."}, "notes": ["Charges from +1 to −1 were calculated, in a supercell of 48 atoms whose images lie 11.4 Å apart. There, at one mean-value k-point, away from Γ, VASP relaxed ten defect structures with PBEsol, and then, with r²SCAN+rVV10, the best at each charge that the defect held. A relaxation stops, often at its first step in the second functional, once it is predicted to gain under 4 meV more in the first or 8 meV in the second, and that gain is counted. One that runs out of steps may have up to 50 meV left. The size correction (after Kumagai and Oba) uses a static permittivity of 16.0 to 18.5 by axis, from our DFT code's perturbation theory with r²SCAN. That functional gives this crystal next to no gap, so the permittivity is a rough one, from a coarse k-mesh that avoids the points of high symmetry."], "caution": "Some of these results are doubtful; see the notes after them.", "values": {"host_band_gap_eV": 0.2, "stable_charges": [1, 0], "transition_levels": [{"charges": "+1/0", "above_valence_band_eV": 0.2, "below_conduction_band_eV": 0.0, "kind": "shallow donor"}], "formation_energy_with_fermi_level_at_valence_band_top_eV": {"+1": 1.25, "0": 1.45}, "formation_energy_with_fermi_level_in_mid_gap_eV": 1.35, "growth_for_these_energies": {"favours_the_defect": "most", "chemical_potentials_from_elements_at_0_K_eV": {"La": -4.96, "Hg": 0.0}, "in_equilibrium_with": ["the phases into which the crystal would decompose, in its place", "elemental As", "elemental Hg", "solid InAs from the Materials Project", "solid HgIn₃AsSe₄ (structure by analogy)", "solid La₃InSe₆ (structure by analogy)"]}}, "structure": {"cell": {"a": 4.311, "c": 21.274}, "sites": [["Hg", "3a", 0, 0, 0], ["In", "3a", 0, 0, 0.4926], ["As", "3a", 0, 0, 0.1207], ["Se", "3a", 0, 0, 0.6159]], "relaxed_in": "r²SCAN+rVV10", "starting_structure": "a calculated one, made by putting other elements into a structure from the Materials Project or the Crystallography Open Database and relaxing it with the learned potential PET-OMat"}, "ground_state": {"method": "r²SCAN+rVV10", "program": "our DFT code", "energy_above_hull_meV_per_atom": 24, "magnetic_order": "none"}, "notes_on_the_results": {"notes": ["Aligned by the mean electrostatic potential, HSE06's valence-band top lies 0.18 eV below r²SCAN+rVV10's, and its conduction-band bottom 0.03 eV above r²SCAN+rVV10's, whose gap is 0.00 eV with the supercell's settings. Since its bands meet or nearly do, r²SCAN+rVV10's edges needn't be the same states as HSE06's, so whatever rests on them is rough. Spin–orbit coupling is left out, and may narrow that gap by up to a few tenths of an eV. Unless it is said below, a deep level stays put while those edges move, so its depth changes by that edge's shift.", "The level (+1/0) is shallow: no deeper state of its electron was found by a search that began in PBEsol, and a hydrogen-like model with a calculated band mass of 0.064 free-electron masses binds it by under 0.01 eV.", "At a charge of +1, it has 3 Se at 2.87 Å and 1 As at 2.90 Å, where Hg had 1 As at 2.57 Å and 3 Se at 2.71 Å, and lies 0.3 Å off the site.", "These energies put the crystal 24 meV per atom above its competing phases of other formulas, which is within the functional's error, so it is taken as level with them, which narrows the chemical potentials' range or fixes them.", "Where La has a partly filled d or f shell, its levels are less sure, since r²SCAN misplaces such a shell. At a charge of −1 the extra electrons spread widely from each of the search's usual starting structures that settled in PBEsol, whose conduction band lies too low. So four distorted starting structures were relaxed again at a k-point where that band lies 0.40 eV higher. The lowest structure that kept those electrons localised gave no such state back at the usual k-point, with its atoms held. A DX centre isn't ruled out.", "With so narrow a gap in r²SCAN the bands are far from parabolic, so the band mass is rough, and so is a shallow level's depth. Only the nearest neighbours are listed, so longer bonds may be left out.", "The remaining notes are on the crystal's structure and ground state.", "The ground state's bands, in r²SCAN+rVV10, touch or overlap only slightly, and that functional can close a real gap."]}, "run_times": {"this_property": ["Our DFT code, r²SCAN single point, 2 runs (4 atoms): 4 s (108 k-points) and 31 s (2,048 k-points) on 4 vCPUs (AMD EPYC).", "Our DFT code, r²SCAN single point with band energies, 2 runs (4 atoms, 500 k-points): 13 s (bands at 3 k-points) and 22 s (bands at 213 k-points) on 4 vCPUs (AMD EPYC).", "Our DFT code, r²SCAN single point with band energies (4 atoms, 500 k-points, bands at 663 k-points): 14 s on 16 vCPUs (AMD EPYC).", "Our DFT code, HSE06 single point (4 atoms, 196 k-points): 37 s on 16 vCPUs (AMD EPYC).", "Our DFT code, HSE06 single point with band energies, 2 runs (4 atoms, 196 k-points, bands at 3 k-points): 47 to 57 s each on 16 vCPUs (AMD EPYC).", "Our DFT code, r²SCAN single point with band energies (4 atoms, 196 k-points, bands at 4 k-points): 4 s on 4 vCPUs (AMD EPYC).", "Our DFT code, r²SCAN DFPT permittivity and Born charges with their ground state (4 atoms, 64 k-points): 82 s on 4 vCPUs (AMD EPYC).", "Our DFT code, r²SCAN DFPT Γ-point phonons with their ground state (4 atoms, 64 k-points): 3.2 min on 4 vCPUs (AMD EPYC).", "pydefect, finite-size charge corrections, 10 runs: 2 to 3 s each on 4 vCPUs (AMD EPYC), summing to 24 s.", "Its runs, timed or not, include those on the perfect crystal, and any on an element, but not those behind its hull of competing phases."]}}